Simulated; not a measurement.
{"formula": "Mn2CrVSe6", "space_group": "R3", "property": "lattice thermal conductivity", "of": {"temperature_K": 300}, "method": {"name": "the phonons' Boltzmann equation with three-phonon, four-phonon and isotope scattering but none by electrons or spins, and wave-like tunnelling between branches, on forces from r²SCAN", "program": "The DFT code, phono3py 4.13 and FourPhonon 1.3, with our own scripts for the force constants", "known_error": "In our test on six metals, against the lattice's part in published calculations that have the electrons' scattering, three came within 15% and three were about 2 to 4 times too high, and four carbides and nitrides that we checked for their high values were 4 to 9 times too high."}, "notes": ["The crystal is taken as perfectly ordered, and any mixing of its elements on one kind of site, as in a solid solution, would usually lower the conductivity, and greatly if their masses differ widely.", "The conductivity is a mean over directions, for the perfect lattice as it is at 0 K, whether or not that survives to this temperature.", "The force constants were fitted to the forces in 142 randomly displaced supercells, without the long-range forces of Born charges, which need a gap.", "The forces are those of the ferromagnetic state that was calculated, at 0 K. Heat that the spins carry is left out, and so is their scattering of phonons. That scattering would lower the lattice's part, above all where the spins are disordered.", "In r²SCAN the crystal has no gap, or one of under 0.1 eV. Heat that electrons carry, which is most of a good metal's, is left out, and so is their scattering of phonons. In our test, InAs, InSb and black phosphorus, whose calculated gaps are under 0.1 eV, came within 13% of their measured conductivities. Cu, TiC and θ-TaN came within 15% of the lattice's part in published calculations that have that scattering, but W was 4 times as high. Al was about 2 to 3.5 times as high as published even without it. TiN, HfN, TaC and NbC, which were checked for their high values, were 4 to 9 times as high as published lattice parts.", "The strongest bonds set the cubic forces' share, which says little of a loosely held atom.", "The carriers' medians are weighted by the heat that each mode carries, and that of the free path needn't be the product of the other two. These medians follow whichever modes still carry the heat, so more scattering can raise them.", "Branches are counted from the lowest at each wavevector.", "The phonons' mesh has 1,089 wavevectors, and a listed mode's share of the heat is that of all its equivalent wavevectors together. The modes nearest Γ also stand for the longer waves that the mesh misses, so their shares, and those of the lowest frequencies, depend on the mesh.", "Tunnelling between branches is in the conductivity, and is left out of the shares of the heat and of the medians.", "An element's sites are numbered in the order in which the structure lists them.", "The heat capacity and the diffusivity too are the vibrations' alone.", "The supercells' electrons are smeared by 0.2 eV, which weakens any anomaly that comes from the Fermi surface.", "Wavevectors q are in the reciprocal axes of the conventional cell.", "The remaining notes are on the crystal's structure and ground state.", "Without a U, r²SCAN can turn an insulating sulfide or selenide with moments into a metal, as r²SCAN did GaV₄S₈ in our tests, though most such metals had no gap in HSE06 either.", "r²SCAN can give a metal moments that are too large, or that the real one lacks, and can choose the wrong order."], "caution": "Some of these results are doubtful; see the notes after them.", "values": {"conductivity_W_per_m_K": 4.8, "conductivity_by_axis_W_per_m_K": {"a": 4.3, "b": 4.3, "c": 5.8}, "isotopically_pure_conductivity_W_per_m_K": 4.9, "conductivity_in_100_nm_grains_W_per_m_K": 3.2, "conductivity_by_axis_within_one_100_nm_grain_W_per_m_K": {"a": 2.9, "b": 2.9, "c": 3.8}, "frequency_below_which_heat_is_carried_in_100_nm_grains_cm-1": {"50%": 61, "90%": 132}, "percent_of_heat_by_the_lowest_three_branches_in_100_nm_grains": 73, "lattice_thermal_diffusivity_mm2_per_s": 2.5, "isochoric_heat_capacity_MJ_per_m3_K": 1.91, "heat_carriers": {"median_free_path_nm": 38, "median_speed_km_per_s": 2.3, "median_lifetime_ps": 16, "percent_of_heat_capacity_that_carries_half_the_heat": 1.3}, "frequency_below_which_heat_is_carried_cm-1": {"50%": 53, "90%": 114}, "percent_of_heat_by_frequency_cm-1": {"0 to 20": 9, "20 to 40": 24, "40 to 60": 28, "60 to 80": 20, "80 to 100": 6, "100 to 120": 4, "120 to 140": 4, "140 to 160": 3, "over 160": 2}, "percent_of_heat_by_branch": {"1": 32, "2": 21, "3": 28, "4": 4, "5": 1, "6": 1, "7 to 30": 13}, "modes_that_carry_the_most_heat": [{"branch": 3, "at": "q = (1/11, 0, 0)", "equivalent_wavevectors": 6, "frequency_cm-1": 26, "speed_km_per_s": 4.7, "lifetime_ps": 63, "percent_of_heat": 5.3}, {"branch": 3, "at": "q = (0, 0, 1/3)", "equivalent_wavevectors": 2, "frequency_cm-1": 29, "speed_km_per_s": 4.4, "lifetime_ps": 97, "percent_of_heat": 3.3}, {"branch": 1, "at": "q = (1/11, 0, 1/3)", "equivalent_wavevectors": 6, "frequency_cm-1": 19, "speed_km_per_s": 2.3, "lifetime_ps": 120, "percent_of_heat": 2.5}, {"branch": 3, "at": "q = (1/11, 1/11, 0)", "equivalent_wavevectors": 6, "frequency_cm-1": 44, "speed_km_per_s": 4.4, "lifetime_ps": 32, "percent_of_heat": 1.9}, {"branch": 1, "at": "q = (0, 1/11, 1/3)", "equivalent_wavevectors": 6, "frequency_cm-1": 19, "speed_km_per_s": 2.3, "lifetime_ps": 90, "percent_of_heat": 1.9}, {"branch": 1, "at": "q = (1/11, 0, 0)", "equivalent_wavevectors": 6, "frequency_cm-1": 13, "speed_km_per_s": 2.6, "lifetime_ps": 68, "percent_of_heat": 1.7}, {"branch": 3, "at": "q = (1/11, 0, 1/3)", "equivalent_wavevectors": 6, "frequency_cm-1": 39, "speed_km_per_s": 4.4, "lifetime_ps": 22, "percent_of_heat": 1.7}, {"branch": 2, "at": "q = (1/11, 0, 0)", "equivalent_wavevectors": 6, "frequency_cm-1": 15, "speed_km_per_s": 2.8, "lifetime_ps": 54, "percent_of_heat": 1.6}], "heat_capacity_weighted_anharmonic_linewidth_percent_of_frequency": 1.2, "cubic_forces_at_classical_thermal_displacements_percent_of_harmonic": 20, "four_phonon_percent_of_heat_carrying_phonons_scattering": 5, "tunnelling_percent_of_conductivity": 3}, "structure": {"cell": {"a": 6.445, "c": 17.142}, "sites": [["Mn", "3a", 0, 0, 0], ["Mn", "3a", 0, 0, 0.5001], ["Cr", "3a", 0, 0, 0.1885], ["V", "3a", 0, 0, 0.6902], ["Se", "9b", -0.002, 0.686, 0.5947], ["Se", "9b", 0.0223, 0.353, 0.7618]], "relaxed_in": "r²SCAN", "starting_structure": "a calculated one from the Alexandria database"}, "ground_state": {"method": "r²SCAN", "program": "dft", "energy_above_hull_meV_per_atom": 49, "magnetic_order": "ferromagnetic"}, "notes_on_the_results": {"notes": ["Its phonons live so long that scattering by electrons, which is left out, may well dominate. So the conductivity may be several times too high, and fall too fast with temperature.", "The conductivity would be 5% higher without four-phonon scattering, and unchanged in the relaxation-time approximation.", "Our own correction for the longest sound waves, which phono3py's mesh samples poorly, gives 10% of the conductivity.", "The grains' walls are taken to scatter every phonon. The conductivity in grains includes 0.16 W/(m K) of tunnelling, which was calculated again with the walls' scattering added to the modes' widths. The values by axis within one grain include tunnelling.", "Tunnelling isn't calculated again for the mean values without four-phonon scattering and with one isotope of each element, but is held at 0.16 W/(m K).", "By the fitted force constants, the lowest optical mode at Γ is 90 cm⁻¹, with 94% of its kinetic energy on Se (51% on Se2 and 43% on Se1); and the lowest mode of the waves that double the cell, at q = (0, 1/2, 1), is 57 cm⁻¹, with 72% of its kinetic energy on Se (37% on Se2 and 35% on Se1) and 14% on Mn. A mode can be low because its atoms are heavy, so these shares needn't show which atom is held most loosely.", "A separate calculation of its harmonic spectrum, by frozen waves, found no imaginary mode at its own wavevectors.", "The remaining notes are on the crystal's structure and ground state.", "The Mn and V ions lie on a symmetry axis and, by a rough count from the net moment, may have their d level partly filled, and no run started from a Jahn–Teller distortion that alternates from ion to ion. So r²SCAN could have missed a gap that needs such a distortion, or an order of the orbitals or charges."]}, "run_times": {"this_property": ["Drawing of randomly displaced supercells: 2 s on 4 vCPUs (Intel Xeon).", "r²SCAN single point, 146 runs (spin-polarised): from 25 s (30 atoms, 32 k-points) to 4.9 min (50 atoms, 40 k-points) on 16 vCPUs, summing to 4.0 h.", "phono3py and FourPhonon, phonon Boltzmann transport with three-phonon scattering and randomly sampled four-phonon processes, after a fit of force constants to given forces (10 atoms, 1,089 three-phonon q-points): 3.6 min on 16 vCPUs (Intel Xeon).", "Together these used 66 vCPU-hours."]}}